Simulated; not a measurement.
{"material": "amorphous Si₆₅Al₂₇La₈ oxynitride with 53% N", "family": "silicate glasses and oxynitrides", "design": {"base": "Si", "second": "Al", "second_percent": 27, "third": "La", "third_percent": 8, "fourth": null, "fourth_percent": 0, "nitrogen": 53}, "nominal_atomic_percent": {"Al": 11.05, "La": 3.28, "N": 31.3, "O": 27.76, "Si": 26.61}, "method": "One cell of this glass, which learned potentials quenched from the melt and DFT then relaxed. One cell's values scatter about the glass's. Springs kept the hot anions from pairing. So fast a quench leaves more disorder than a real glass has, and the composition may really crystallise or unmix. VASP then calculated the cells in r²SCAN+rVV10 at one k-point, without spin. A cell counts as relaxed if no force is over 0.15 eV/Å. A learned potential proposes how the ions follow a strain or a field, and directions in which it slides are pinned. That can leave one cell's modulus a fifth too high. The moduli are Voigt's averages, an upper bound. Neighbours are counted within 1.32 times the cation's usual distance to its three nearest anions, and their means are over the cations. The mean bond length averages each kind of bond's median. The formation energy is from the elements' crystals and molecules, whose runs had their own cutoff and k-meshes, with no correction. The electrons' responses are plain r²SCAN's. The spectrum is of independent electrons on a finer mesh, with the empty bands raised by HSE06's shift. Tauc's line is fitted where α is 30,000 to 200,000 per cm, and no gap is given where it ends well below the cells' lowest transitions. The index is at 633 nm, from ε∞ in a finite field, with that spectrum's dispersion.", "check_against_measurements": {"summary": "Against measurements on dense films and bulk glasses of oxides and oxynitrides, this method's mean error, and its root-mean-square error in a change, were: density 1% low and 5% (45 cases); Young's modulus 18% low and 21% (29 cases); index 1% high and 3% (34 cases); dielectric constant κ 3% low and 37% (76 cases); Tauc gap 13% low and 23% (31 cases, and 1 with no value). Over amorphous materials of all sorts, they were 1% high and 2% for 50 bond lengths, and 1% high and 13% for 53 coordination numbers. No formation energy or thermal conductivity was compared.", "properties": {"density": {"bar": "met", "least_change_taken_as_resolved": "12%"}, "Young's modulus": {"bar": "missed, with an error in a change of 21% (23% among films), against a bar of 11% and 64% for predicting no change", "least_change_taken_as_resolved": "26%"}, "refractive index": {"bar": "missed, with an error in a change of 4.1% among films, against a bar of 3.5% and 19% for predicting no change", "least_change_taken_as_resolved": "7%"}, "dielectric constant κ": {"bar": "missed, with an error in a change of 37% (45% among films), against a bar of 15% and 90% for predicting no change", "least_change_taken_as_resolved": "45%"}, "Tauc gap": {"bar": "missed, with an error in a change of 23%, against a bar of 9% and 39% for predicting no change", "least_change_taken_as_resolved": "26%"}, "mean bond length": {"bar": "missed, with an error in a change of 2.7% among films, against a bar of 2% and 22% for predicting no change", "least_change_taken_as_resolved": "4%"}, "mean coordination number": {"bar": "missed, with an error in a change of 13% (15% among films), against a bar of 10% and 69% for predicting no change", "least_change_taken_as_resolved": "17%"}}}, "atoms_in_the_cell": {"Al": 11, "La": 3, "N": 30, "O": 28, "Si": 26}, "density_g_per_cm3": 3.232, "youngs_modulus_gpa": 164.778, "mean_coordination": 4.375, "mean_bond_length_angstrom": 1.881, "formation_energy_ev_per_atom": -2.043, "bulk_modulus_gpa": 115.958, "shear_modulus_gpa": 65.224, "failures": [], "structure_from_the_learned_potential": {"cubic_cell_side_angstrom": 10.586, "positions_angstrom": {"Al": [[3.374, 10.222, 6.881], [8.8, 9.133, 8.579], [1.648, 8.298, 6.114], [0.838, 10.259, 8.892], [6.523, 8.101, 3.747], [6.762, 0.588, 7.412], [1.275, 3.259, 3.251], [10.556, 2.095, 0.298], [8.501, 3.211, 6.229], [9.261, 4.09, 1.304], [2.078, 5.104, 7.717]], "La": [[6.469, 5.287, 1.105], [5.902, 2.546, 4.165], [9.348, 10.519, 5.691]], "N": [[7.502, 7.554, 2.285], [4.612, 0.045, 10.445], [4.679, 7.954, 3.464], [10.25, 8.27, 2.142], [10.34, 4.043, 10.35], [9.187, 2.993, 7.982], [6.744, 9.972, 1.65], [8.841, 1.235, 0.435], [7.408, 7.251, 5.192], [1.996, 1.894, 4.252], [8.219, 5.638, 8.557], [9.767, 0.035, 8.042], [4.139, 2.621, 8.85], [7.842, 3.728, 10.48], [6.453, 1.814, 1.276], [6.011, 9.352, 5.166], [6.668, 1.414, 9.06], [2.509, 4.804, 9.597], [9.507, 5.378, 6.225], [5.452, 5.152, 9.365], [0.857, 1.481, 9.405], [9.48, 6.157, 3.924], [3.63, 8.422, 6.278], [4.268, 0.908, 2.679], [0.453, 5.654, 8.339], [2.393, 3.634, 6.706], [5.947, 7.192, 7.473], [7.51, 9.491, 7.316], [8.719, 8.48, 10.396], [10.444, 2.747, 2.169]], "O": [[4.979, 4.31, 3.075], [1.702, 10.228, 2.707], [9.651, 7.878, 7.599], [8.09, 3.594, 2.698], [2.106, 7.63, 3.018], [3.429, 6.116, 7.41], [9.45, 2.583, 4.825], [5.977, 8.075, 0.004], [0.4, 1.666, 6.566], [0.907, 4.414, 4.467], [0.751, 9.189, 10.225], [8.434, 0.974, 3.184], [3.357, 10.231, 4.793], [5.03, 2.814, 6.198], [1.744, 9.603, 7.438], [3.948, 8.37, 8.922], [3.89, 6.085, 1.654], [2.307, 4.016, 2.136], [2.929, 1.322, 6.717], [0.654, 9.037, 4.755], [0.561, 6.672, 0.207], [7.539, 1.583, 6.159], [4.447, 3.787, 0.677], [4.893, 0.227, 7.733], [1.215, 6.664, 5.763], [7.4, 4.377, 5.31], [8.965, 5.802, 1.365], [3.574, 8.515, 0.998]], "Si": [[6.532, 5.917, 8.424], [3.552, 7.539, 2.291], [4.235, 7.436, 7.585], [0.921, 5.302, 9.939], [8.949, 4.128, 9.231], [9.649, 6.263, 7.681], [4.993, 1.149, 9.163], [0.984, 8.814, 3.133], [4.527, 8.892, 10.341], [1.768, 2.274, 5.903], [3.776, 2.742, 7.175], [8.245, 5.796, 5.122], [4.05, 4.16, 9.701], [10.303, 1.689, 8.14], [9.152, 2.491, 3.262], [0.158, 5.684, 5.027], [4.416, 8.928, 4.816], [10.385, 8.137, 0.375], [6.763, 8.317, 6.365], [5.289, 0.534, 1.413], [7.802, 0.722, 1.673], [3.785, 4.48, 2.006], [7.42, 2.091, 10.404], [9.12, 6.969, 2.502], [7.333, 8.558, 0.858], [2.833, 0.591, 3.487]]}}, "structure_relaxed_by_dft": {"cubic_cell_side_angstrom": 10.59, "positions_angstrom": {"Al": [[3.372, 10.225, 6.878], [8.799, 9.146, 8.596], [1.65, 8.305, 6.108], [0.837, 10.265, 8.885], [6.535, 8.112, 3.755], [6.755, 0.606, 7.417], [1.27, 3.258, 3.251], [10.561, 2.089, 0.296], [8.51, 3.226, 6.235], [9.267, 4.092, 1.297], [2.084, 5.112, 7.713]], "La": [[6.482, 5.279, 1.122], [5.934, 2.539, 4.168], [9.331, 10.507, 5.684]], "N": [[7.504, 7.539, 2.294], [4.621, 0.039, 10.45], [4.692, 7.966, 3.457], [10.252, 8.28, 2.139], [10.353, 4.046, 10.351], [9.19, 2.999, 7.987], [6.739, 9.969, 1.67], [8.838, 1.242, 0.435], [7.444, 7.288, 5.202], [1.984, 1.887, 4.256], [8.229, 5.639, 8.567], [9.765, 0.038, 8.038], [4.129, 2.625, 8.849], [7.855, 3.735, 10.495], [6.449, 1.808, 1.277], [6.009, 9.364, 5.169], [6.66, 1.434, 9.063], [2.517, 4.814, 9.596], [9.519, 5.381, 6.231], [5.465, 5.15, 9.368], [0.851, 1.482, 9.403], [9.496, 6.175, 3.933], [3.636, 8.417, 6.279], [4.267, 0.911, 2.695], [0.464, 5.672, 8.346], [2.387, 3.631, 6.706], [5.956, 7.197, 7.469], [7.503, 9.513, 7.339], [8.715, 8.482, 10.411], [10.447, 2.743, 2.164]], "O": [[5.016, 4.299, 3.057], [1.693, 10.238, 2.698], [9.63, 7.886, 7.607], [8.091, 3.602, 2.702], [2.108, 7.636, 3.021], [3.455, 6.098, 7.413], [9.446, 2.597, 4.825], [5.98, 8.086, 10.587], [0.381, 1.667, 6.561], [0.906, 4.409, 4.471], [0.746, 9.184, 10.208], [8.435, 0.977, 3.185], [3.328, 10.215, 4.792], [5.022, 2.783, 6.189], [1.738, 9.598, 7.431], [3.947, 8.36, 8.925], [3.885, 6.077, 1.666], [2.328, 3.99, 2.15], [2.914, 1.316, 6.719], [0.638, 9.032, 4.748], [0.573, 6.677, 0.217], [7.545, 1.595, 6.168], [4.457, 3.79, 0.671], [4.886, 0.228, 7.738], [1.228, 6.666, 5.765], [7.397, 4.399, 5.327], [8.981, 5.801, 1.369], [3.575, 8.506, 0.994]], "Si": [[6.54, 5.922, 8.423], [3.56, 7.539, 2.295], [4.243, 7.432, 7.582], [0.932, 5.309, 9.943], [8.96, 4.131, 9.24], [9.658, 6.27, 7.69], [4.989, 1.155, 9.17], [0.982, 8.817, 3.123], [4.526, 8.894, 10.341], [1.754, 2.274, 5.904], [3.769, 2.738, 7.173], [8.255, 5.816, 5.136], [4.062, 4.171, 9.7], [10.3, 1.69, 8.138], [9.161, 2.498, 3.26], [0.165, 5.689, 5.03], [4.418, 8.929, 4.815], [10.386, 8.139, 0.371], [6.77, 8.339, 6.375], [5.283, 0.532, 1.423], [7.799, 0.718, 1.668], [3.8, 4.47, 2.007], [7.417, 2.102, 10.411], [9.129, 6.968, 2.503], [7.329, 8.554, 0.874], [2.826, 0.592, 3.493]]}}, "run_times": ["melt and quench on the learned potential PET-MAD-S 1.6 (with VASP's single points, to correct its pressure), 6 runs (98 to 100 atoms): 7,357 to 8,434 s each on 4 vCPUs (AMD EPYC).", "r²SCAN+rVV10 relaxation in VASP, 6 runs (98 to 100 atoms): 207 to 536 s each on 16 vCPUs (AMD EPYC, Intel Xeon).", "r²SCAN response to a field in VASP, 4 runs (98 to 100 atoms): 1,042 to 1,936 s each on 16 vCPUs (AMD EPYC).", "r²SCAN+rVV10 force constants in VASP, 4 runs (98 to 100 atoms): 473 to 791 s each on 16 vCPUs (AMD EPYC, Intel Xeon).", "r²SCAN+rVV10 elastic constants in VASP, 6 runs (98 to 100 atoms): 585 to 1,247 s each on 16 vCPUs (AMD EPYC, Intel Xeon).", "HSE06 levels in VASP, 4 runs (98 to 100 atoms): 159 to 227 s each on 16 vCPUs (AMD EPYC).", "r²SCAN optical spectrum in VASP, 4 runs (98 to 100 atoms): 433 to 772 s each on 16 vCPUs (AMD EPYC, Intel Xeon)."]}